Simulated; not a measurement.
{"formula": "TmMoO4F", "space_group": "C2/m", "property": "point defect", "of": {"defect": "Mo on Tm's site"}, "method": {"name": "HSE06 supercell at one k-point, with the atoms held where r²SCAN left them after a search in PBEsol, and corrected for its size", "program": "VASP 6.6.1, with our DFT code for the band gap and the permittivities, and pydefect 0.10.1 for the correction"}, "notes": ["Charges from +3 to −3 were calculated, in a supercell of 56 atoms whose images lie 9.7 Å apart. There, at one mean-value k-point, away from Γ, VASP relaxed 29 defect structures with PBEsol, and then, with r²SCAN, the best at each charge that the defect held. A relaxation stops, often at its first step in the second functional, once it is predicted to gain under 4 meV more in the first or 8 meV in the second, and that gain is counted. One that runs out of steps may have up to 50 meV left. The size correction (after Kumagai and Oba) uses a static permittivity of 7.5 to 9.8 by axis.", "Each charge's spin was chosen at a k-point that splits degenerate levels, and in PBEsol unless another came close there, so a higher one may be the true one. Only the nearest neighbours are listed, so longer bonds may be left out.", "In such a compound of Mo, HSE06's gap may be too wide as well as too narrow, and the levels' depths err with it.", "The remaining notes are on the crystal's structure and ground state.", "Tm is calculated as trivalent, with its 4f electrons held in the core, so their moment and levels are left out. Its PAW file is pslibrary's, regenerated with an added f projector that was set by agreement with VASP.", "Tm's empty 4f level may really lie below the conduction band, and narrow the gap.", "The gap in r²SCAN is usually too narrow, unless a real 4f level lies inside it."], "caution": "Some of these results are doubtful; see the notes after them.", "values": {"host_band_gap_eV": 5.22, "stable_charges": null, "transition_levels": [{"charges": "+3/+2", "above_valence_band_eV": null, "below_conduction_band_eV": null}, {"charges": "+2/+1", "above_valence_band_eV": null, "below_conduction_band_eV": null}, {"charges": "+1/0", "above_valence_band_eV": null, "below_conduction_band_eV": null}, {"charges": "0/-2", "above_valence_band_eV": null, "below_conduction_band_eV": null}]}, "structure": {"cell": {"a": 9.344, "b": 7.185, "c": 6.868, "beta": 108.5}, "sites": [["Tm", "4i", 0.2017, 0, 0.1052], ["Mo", "4i", 0.3475, 0, 0.7195], ["O", "4i", 0.2605, 0, 0.4548], ["O", "4i", 0.4563, 0, 0.2215], ["O", "8j", 0.2094, 0.3082, 0.158], ["F", "4i", 0.0128, 0, 0.8287]], "relaxed_in": "r²SCAN", "starting_structure": "a calculated one from the Open Quantum Materials Database"}, "ground_state": {"method": "r²SCAN", "program": "our DFT code", "energy_above_hull_meV_per_atom": 28, "magnetic_order_without_4f_moments": "none"}, "notes_on_the_results": {"notes": ["VASP then ran HSE06 on six of the defect's structures and on the perfect cell, with the atoms held. Those are the states that were stable in r²SCAN or might become so, with any other spin that lay lowest in PBEsol but that neither of the two could hold, and the hybrid hasn't tested any other charge. The valence-band top is the perfect cell's highest level, moved by r²SCAN's step from its k-point to the true top, and the gap of 5.2 eV is HSE06's by our DFT code. The 4f electrons of Tm are held in the core, so any band edge, level or trapping that they would bring is left out.", "As the Fermi level rises through the gap, the defect's charge seems to go from +3 to +2, then +1, then 0, then −2. (+3/+2) isn't settled, and came out 1.29 eV above the valence-band top and 3.92 eV below the conduction-band bottom. (+2/+1) isn't settled, and came out 2.20 eV above the valence-band top and 3.02 eV below the conduction-band bottom. (+1/0) isn't settled, and came out 3.15 eV above the valence-band top and 2.07 eV below the conduction-band bottom. (0/−2) isn't settled, and came out 4.97 eV above the valence-band top and 0.24 eV below the conduction-band bottom. It takes more than one electron at once (negative U), and there the charge −1 lies 0.30 eV higher.", "Counting from the valence-band top, the study from r²SCAN's energies, in the same gap, has (+3/+2) at 1.46 eV; (+2/+1) at 2.31 eV; (+1/0) at 3.14 eV; (0/−1) at 5.02 eV. Not all of that study's levels are settled.", "At a charge of +3, it has 4 O at 1.82 to 1.88 Å and 2 F at 1.90 to 2.06 Å, where Tm had 2 F at 2.14 to 2.19 Å and 6 O at 2.24 to 2.61 Å (of which 2 O are now 3.16 Å away), and lies 0.4 Å off the site. At a charge of +2, with one unpaired electron and 86% of the atoms' spin on one Mo, it has 4 O at 1.87 to 1.97 Å and 2 F at 1.92 to 2.07 Å, where Tm had 2 F at 2.14 to 2.19 Å and 6 O at 2.24 to 2.61 Å (of which 2 O are now 3.10 Å away), and lies 0.4 Å off the site. At a charge of +1, with two unpaired electrons and 86% of the atoms' spin on one Mo, it has 4 O at 1.93 to 2.05 Å and 2 F at 1.99 to 2.08 Å, where Tm had 2 F at 2.14 to 2.19 Å and 6 O at 2.24 to 2.61 Å (of which 2 O are now 3.05 to 3.08 Å away), and lies 0.4 Å off the site. At a charge of 0, with three unpaired electrons and 82% of the atoms' spin on one Mo, it has 4 O at 1.98 to 2.08 Å and 2 F at 2.07 to 2.12 Å, where Tm had 2 F at 2.14 to 2.19 Å and 6 O at 2.24 to 2.61 Å (of which 2 O are now 3.16 Å away), and lies 0.4 Å off the site. At a charge of −2, with one unpaired electron and 57% of the atoms' spin on one Mo, it has 4 O at 1.96 to 2.08 Å and 2 F at 2.10 to 2.18 Å, where Tm had 2 F at 2.14 to 2.19 Å and 6 O at 2.24 to 2.61 Å (of which 2 O are now 3.18 Å away), and lies 0.4 Å off the site.", "At a charge of +3, HSE06 leaves a force of 1.3 eV/Å, net of any in the perfect cell, on an atom, so that state might gain up to some tenths of an eV by relaxing.", "Where Mo has a partly filled d or f shell, its levels are less sure, since its structures and spins come from semilocal functionals, and a hybrid too can misplace such a shell. At a charge of −2 the host's own atoms have taken moments in the hybrid, which the runs without spin lack. That can make it far too stable, so these levels and energies can't be trusted. That near the conduction-band bottom, and at so high a charge, (0/−2) may not lie in the gap at all, given the error of the correction for the cell's size.", "The remaining notes are on the crystal's structure and ground state.", "The crystal lies 28 meV per atom above another structure of this formula, one from the Materials Project in space group P2_1/c."], "on_the_method": {"known_error": "This sort of defect wasn't checked systematically, but donors' levels deeper than 0.1 eV were 0.3 eV from measured ones on average, and anion vacancies' 0.5 eV."}}, "run_times": {"this_property": ["Our DFT code, r²SCAN single point (14 atoms, 48 k-points): 11 s on 4 vCPUs (Intel Xeon).", "Our DFT code, HSE06 single point with band energies (14 atoms, 30 k-points, bands at 3 k-points): 58 s on 16 vCPUs (Intel Xeon).", "Our DFT code, r²SCAN single point with band energies (14 atoms, 105 k-points, bands at 4 k-points): 32 s on 4 vCPUs (Intel Xeon).", "Our DFT code, r²SCAN DFPT Γ-point phonons, permittivity and Born charges with their ground state (14 atoms, 48 k-points): 4.7 min on 16 vCPUs (AMD EPYC).", "pydefect, finite-size charge corrections, 36 runs: 2 to 3 s each on 4 vCPUs, summing to 90 s.", "Its runs, timed or not, include those on the perfect crystal, and the semilocal search for the defect's structures."]}}